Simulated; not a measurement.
{"formula": "HoWO4Cl", "space_group": "C2/m", "property": "electric field gradients and quadrupole couplings", "method": {"name": "r²SCAN", "program": "our DFT code", "known_error": "In our tests on 74 crystals, 83 quadrupole couplings of various elements lay typically 10% from the measured ones, and within 25% four times in five, though small ones can be far off."}, "notes": ["The gradients are for atoms at rest. Vzz is the tensor's principal value of largest size. A coupling is the size of eQVzz/h, for the isotope's tabulated quadrupole moment Q (Stone, IAEA, INDC(NDS)-0833, 2021). A site's number counts its element's sites in the structure's order.", "Spin–orbit coupling is left out, which can move the gradients at and beside W. In our tests it moved some heavy elements' by next to nothing, and Bi's in Bi₂Se₃ by over half.", "We haven't compared a gradient at W with measurement, so the known error doesn't cover it.", "Any hyperfine field from the 4f moments of Ho is left out.", "The remaining notes are on the crystal's structure and ground state.", "Ho is calculated as trivalent, with its 4f electrons held in the core, so their moment and levels are left out. Its PAW file is pslibrary's, regenerated with an added f projector that was set by agreement with VASP.", "The gap in r²SCAN is usually too narrow, but the 4f levels that are left out, above all Pr's and Tb's, can really lie inside a wide gap, and make the real one narrower still.", "The ground state's values with spin–orbit coupling are our DFT code's without it, plus the changes that VASP finds in r²SCAN, since our DFT code can't add it with our PAW files that hold 4f electrons in the core."], "caution": "Some of these results are doubtful; see the notes after them.", "structure": {"cell": {"a": 10.225, "b": 7.21, "c": 6.825, "beta": 107.63}, "sites": [["Ho", "4i", 0.2231, 0, 0.1132], ["W", "4i", 0.3631, 0, 0.7329], ["O", "4i", 0.297, 0, 0.4638], ["O", "4i", 0.4556, 0, 0.1937], ["O", "8j", 0.201, 0.3087, 0.1556], ["Cl", "4i", 0.0095, 0, 0.7648]], "relaxed_in": "r²SCAN", "starting_structure": "a calculated one from the Materials Project"}, "values": {"sites": {"Ho": {"Vzz_1e21_V_per_m2": null}, "W": {"Vzz_1e21_V_per_m2": 18.3, "asymmetry": 0.2}, "O1": {"Vzz_1e21_V_per_m2": -2.23, "asymmetry": 0.85, "isotope": "17O", "quadrupole_coupling_size_MHz": 1.38, "highest_NQR_line_MHz": 0.374}, "O2": {"Vzz_1e21_V_per_m2": 2.47, "asymmetry": 0.81, "isotope": "17O", "quadrupole_coupling_size_MHz": 1.53, "highest_NQR_line_MHz": 0.418}, "O3": {"Vzz_1e21_V_per_m2": -3.23, "asymmetry": 0.76, "isotope": "17O", "quadrupole_coupling_size_MHz": 2.0, "highest_NQR_line_MHz": 0.55}, "Cl": {"Vzz_1e21_V_per_m2": 3.94, "asymmetry": 0.43, "Vzz_axis": "at 38° to its shortest bond (to Ho)", "isotope": "35Cl", "quadrupole_coupling_size_MHz": 7.79, "highest_NQR_line_MHz": 4.01}}}, "ground_state": {"method": "r²SCAN", "program": "our DFT code", "energy_above_hull_meV_per_atom": 0, "magnetic_order_without_4f_moments": "none"}, "notes_on_the_results": {"notes": ["In 10²¹ V/m², Vzz comes out as +9.83 (asymmetry 0.36) at Ho. That isn't given as a value, since the 4f electrons are frozen as a round shell, which leaves out their own gradient.", "By Löwdin's projections, Cl's p orbital along the axis of Vzz holds 1.78 electrons, and the two across it 1.87 each on average. These counts move charge from anions to cations, so they compare only between sites with like neighbours, and to about 0.03 electron. In our tests an imbalance of under 0.2 electron followed the gradient poorly.", "Where the asymmetry is near 1, Vzz's sign and axis say little."]}, "run_times": {"this_property": ["Our DFT code, r²SCAN single point with electric field gradients (14 atoms, 180 k-points): 10 s on 16 vCPUs (AMD EPYC).", "Our DFT code, r²SCAN single point (14 atoms, 180 k-points): 8 s on 16 vCPUs (AMD EPYC).", "Together these used 4.8 vCPU-minutes."]}}